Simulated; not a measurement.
{"formula": "Mn4N3", "space_group": "I4/mmm", "property": "relaxed structure and formation energy", "method": {"name": "r²SCAN", "program": "dft", "known_error": "On magnetic metals in our tests, it missed measured formation enthalpies by 0.08 eV per atom and volumes by 2% on average. Its competing phases and elements may have used one too. Put on one zero, their energies agreed within 0.13 meV per atom in nine of ten, but about one magnetic run in fifty ended in another state."}, "notes": ["A learned potential took the relaxation's first steps, and DFT finished it. No distortion of lower symmetry was looked for, except any that an order of spins or orbitals brings, so the crystal may be unstable against one.", "The hull is built from a list of measured and predicted phases of these elements, in the same method. Most of those were relaxed by a learned potential and then loosely by DFT, which in a few left the potential's cell as it was.", "In our tests the cohesive energies of 22 transition metals missed by 0.4 eV per atom on average, and a compound carries its elements' errors in proportion.", "The states at the Fermi level are averaged over about 0.1 eV.", "A label such as Mn1 counts that element's sites, in the structure's order.", "The formation energy is relative to antiferromagnetic δ-Mn (lower in r²SCAN than its usual form) and N₂ molecules.", "Our list of phases has no other structure of this formula, so none was compared.", "r²SCAN can give a metal moments that are too large, or that the real one lacks, and can choose the wrong order.", "r²SCAN's large moments on Mn made several metals' volumes over 5% too large in our tests."], "values": {"formation_energy_eV_per_atom": -0.559, "energy_above_hull_meV_per_atom": 27, "cohesive_energy_eV_per_atom": 4.46, "band_gap_eV": 0.0, "states_at_fermi_level_per_eV_per_atom": 0.34, "unenhanced_sommerfeld_coefficient_mJ_per_K2_per_mol_of_atoms": 0.8, "density_g_per_cm3": 6.14, "volume_Å3_per_atom": 10.11, "magnetic_order": "ferrimagnetic", "kind_of_order_is_decided_in_this_method": true, "net_moment_μB_per_formula_unit": 0.77, "dimensions_of_bonding": 3, "is_polar": false, "nearest_neighbours_Å": {"Mn–N": 2.02}, "neighbours": {"Mn1": "4 N (2 at 2.03 and 2 at 2.09 Å) and 12 Mn (4 at 2.90, 4 at 2.93 and 4 at 2.95 Å)", "Mn2": "5 N (1 at 2.02 and 4 at 2.09 Å) and 12 Mn (4 at 2.90, 4 at 2.93 and 4 at 2.95 Å)", "N1": "6 Mn (2 at 2.02 and 4 at 2.09 Å)", "N2": "6 Mn (2 at 2.03 and 4 at 2.09 Å)"}, "lowest_mixture_of_other_formulas": [{"formula": "Mn3N2", "space_group": "I4/mmm", "share_of_atoms": 0.714, "formation_energy_eV_per_atom": -0.585, "structure_is_from": "the Materials Project"}, {"formula": "MnN", "space_group": "Fm-3m", "share_of_atoms": 0.286, "formation_energy_eV_per_atom": -0.587, "structure_is_from": "the Materials Project"}], "energy_above_that_mixture_meV_per_atom": 27}, "structure": {"cell": {"a": 4.171, "c": 8.139}, "sites": [["Mn", "4c", 0, 0.5, 0], ["Mn", "4e", 0, 0, 0.248], ["N", "2a", 0, 0, 0], ["N", "4d", 0, 0.5, 0.25]], "relaxed_in": "r²SCAN", "before_relaxation": {"source": "a calculated one from the Alexandria database", "space_group": "I4/mmm", "cell": {"a": 4.032, "c": 8.033}, "sites": [["Mn", "4c", 0, 0.5, 0], ["Mn", "4e", 0, 0, 0.2476], ["N", "2a", 0, 0, 0], ["N", "4d", 0, 0.5, 0.25]]}}, "notes_on_the_results": {"notes": ["Through its 4 N, Mn1 shares edges with 4 Mn, and corners with 12 Mn (Mn–N–Mn 90 to 180°). Through its 5 N, Mn2 shares edges with 8 Mn, and corners with 9 Mn (Mn–N–Mn 90 to 180°)."]}, "run_times": {"relaxation_and_ground_state": ["The learned potential PET-OMat, first guess at the structure, which DFT may not use (7 atoms): 11 s on 4 vCPUs (AMD EPYC).", "r²SCAN single point, 15 runs: from 5 s to 57 s (both of those: 14 atoms, 216 k-points, spin-polarised, light settings) on 4 vCPUs, summing to 3.5 min.", "r²SCAN single point (14 atoms, 216 k-points, spin-polarised, light settings): 6 s on 16 vCPUs (AMD EPYC).", "r²SCAN relaxation, 5 runs (spin-polarised): from 23 s (7 atoms, 1,152 k-points, 6 steps) to 76 s (7 atoms, 600 k-points, 9 steps) on 4 vCPUs, summing to 3.4 min.", "r²SCAN single point with band energies (7 atoms, 1,152 k-points, bands at 278 k-points, spin-polarised): 27 s on 4 vCPUs (Intel Xeon 6975P-C).", "Together these used 32 vCPU-minutes."]}}